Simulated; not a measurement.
{"formula": "K4Ta2S11", "space_group": "P-1", "property": "electric field gradients and quadrupole couplings", "method": {"name": "r²SCAN+rVV10", "program": "dft", "known_error": "In our tests on 74 crystals, 83 quadrupole couplings of various elements lay typically 10% from the measured ones, and within 25% four times in five, though small ones can be far off."}, "notes": ["The gradients are for atoms at rest. Vzz is the tensor's principal value of largest size. A coupling is the size of eQVzz/h, for the isotope's tabulated quadrupole moment Q (Stone, IAEA, INDC(NDS)-0833, 2021). A site's number counts its element's sites in the structure's order.", "Spin–orbit coupling is left out, which can move the gradients at and beside Ta. In our tests it moved some heavy elements' by next to nothing, and Bi's in Bi₂Se₃ by over half.", "The remaining notes are on the crystal's structure and ground state.", "The gap in r²SCAN+rVV10 is typically 20 to 30% too narrow, by our tests."], "caution": "Some of these results are doubtful; see the notes after them.", "values": {"sites": {"K1": {"Vzz_1e21_V_per_m2": -1.04, "asymmetry": 0.21, "Vzz_axis": "at 28° to its shortest bond (to S)", "isotope": "39K", "quadrupole_coupling_size_MHz": 1.52, "highest_NQR_line_MHz": 0.765}, "K2": {"Vzz_1e21_V_per_m2": 1.63, "asymmetry": 0.68, "Vzz_axis": "at 58° to its shortest bond (to S)", "isotope": "39K", "quadrupole_coupling_size_MHz": 2.38, "highest_NQR_line_MHz": 1.28}, "K3": {"Vzz_1e21_V_per_m2": -1.35, "asymmetry": 0.42, "Vzz_axis": "at 51° to its shortest bond (to S)", "isotope": "39K", "quadrupole_coupling_size_MHz": 1.97, "highest_NQR_line_MHz": 1.02}, "K4": {"Vzz_1e21_V_per_m2": 0.89, "asymmetry": 0.84, "Vzz_axis": "at 85° to its shortest bond (to S)", "isotope": "39K", "quadrupole_coupling_size_MHz": 1.29, "highest_NQR_line_MHz": 0.718}, "Ta1": {"Vzz_1e21_V_per_m2": 15.0, "asymmetry": 0.54, "isotope": "181Ta", "quadrupole_coupling_size_MHz": 1151, "highest_NQR_line_MHz": 239}, "Ta2": {"Vzz_1e21_V_per_m2": 14.2, "asymmetry": 0.91, "isotope": "181Ta", "quadrupole_coupling_size_MHz": 1091, "highest_NQR_line_MHz": 213}, "S1": {"Vzz_1e21_V_per_m2": -8.68, "asymmetry": 0.25, "isotope": "33S", "quadrupole_coupling_size_MHz": 14.6, "highest_NQR_line_MHz": 7.36}, "S2": {"Vzz_1e21_V_per_m2": 24.0, "asymmetry": 0.44, "isotope": "33S", "quadrupole_coupling_size_MHz": 40.2, "highest_NQR_line_MHz": 20.7}, "S3": {"Vzz_1e21_V_per_m2": 2.16, "asymmetry": 0.67, "isotope": "33S", "quadrupole_coupling_size_MHz": 3.63, "highest_NQR_line_MHz": 1.95}, "S4": {"Vzz_1e21_V_per_m2": 22.8, "asymmetry": 0.39, "isotope": "33S", "quadrupole_coupling_size_MHz": 38.3, "highest_NQR_line_MHz": 19.7}, "S5": {"Vzz_1e21_V_per_m2": 23.1, "asymmetry": 0.43, "isotope": "33S", "quadrupole_coupling_size_MHz": 38.8, "highest_NQR_line_MHz": 20.0}, "S6": {"Vzz_1e21_V_per_m2": 24.5, "asymmetry": 0.65, "isotope": "33S", "quadrupole_coupling_size_MHz": 41.1, "highest_NQR_line_MHz": 22.0}, "S7": {"Vzz_1e21_V_per_m2": 2.68, "asymmetry": 0.5, "isotope": "33S", "quadrupole_coupling_size_MHz": 4.5, "highest_NQR_line_MHz": 2.34}, "S8": {"Vzz_1e21_V_per_m2": 23.2, "asymmetry": 0.57, "isotope": "33S", "quadrupole_coupling_size_MHz": 38.9, "highest_NQR_line_MHz": 20.5}, "S9": {"Vzz_1e21_V_per_m2": 24.3, "asymmetry": 0.62, "isotope": "33S", "quadrupole_coupling_size_MHz": 40.8, "highest_NQR_line_MHz": 21.6}, "S10": {"Vzz_1e21_V_per_m2": 22.0, "asymmetry": 0.4, "isotope": "33S", "quadrupole_coupling_size_MHz": 37.0, "highest_NQR_line_MHz": 19.0}, "S11": {"Vzz_1e21_V_per_m2": 24.6, "asymmetry": 0.53, "isotope": "33S", "quadrupole_coupling_size_MHz": 41.3, "highest_NQR_line_MHz": 21.6}}}, "structure": {"cell": {"a": 7.424, "b": 11.392, "c": 11.392, "alpha": 68.21, "beta": 86.92, "gamma": 82.06}, "sites": [["K", "2i", 0.0344, 0.2987, 0.1782], ["K", "2i", 0.2384, 0.8628, 0.5081], ["K", "2i", 0.2535, 0.828, 0.0678], ["K", "2i", 0.2952, 0.4611, 0.3887], ["Ta", "2i", 0.1585, 0.3618, 0.806], ["Ta", "2i", 0.251, 0.1342, 0.6646], ["S", "2i", 0.0129, 0.3157, 0.6369], ["S", "2i", -0.0071, 0.9995, 0.253], ["S", "2i", 0.1023, 0.5759, 0.1108], ["S", "2i", 0.173, 0.1269, 0.9138], ["S", "2i", 0.2207, 0.5626, 0.6363], ["S", "2i", 0.2684, 0.8978, 0.7665], ["S", "2i", 0.2803, 0.1569, 0.4594], ["S", "2i", 0.3294, 0.2161, 0.9932], ["S", "2i", 0.3485, 0.5219, 0.8094], ["S", "2i", 0.456, 0.2901, 0.6718], ["S", "2i", 0.4408, 0.9028, 0.2571]], "relaxed_in": "r²SCAN+rVV10", "starting_structure": "a calculated one from the Materials Project"}, "ground_state": {"method": "r²SCAN+rVV10", "program": "dft", "energy_above_hull_meV_per_atom": 0, "magnetic_order": "none"}, "notes_on_the_results": {"notes": ["Where the asymmetry is near 1, Vzz's sign and axis say little."]}, "run_times": {"this_property": ["r²SCAN+rVV10 single point with electric field gradients (34 atoms, 45 k-points): 37 s on 16 vCPUs (AMD EPYC)."]}}